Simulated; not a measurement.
{"formula": "Y2O3", "space_group": "Pnma", "property": "point defect", "of": {"defect": "S on O's site", "site": ["O", "4c", 0.0255, 0.25, 0.3916]}, "method": {"name": "DD-RSH-CAM supercell at one k-point, with the atoms held where r²SCAN left them after a search in PBEsol, and corrected for its size", "program": "VASP 6.6.1, with our DFT code for the band gap and the permittivities, and pydefect 0.10.1 for the correction", "known_error": "This sort of defect wasn't checked systematically, but donors' levels deeper than 0.1 eV were 0.4 eV from measured ones on average, and anion vacancies' 0.2 eV."}, "notes": ["No charge more positive than +4 was calculated, though it may reach one, so a level may be missing. An electron that might trap itself beside it wasn't sought. Only the nearest neighbours are listed, so longer bonds may be left out.", "In our tests on nine oxides of Zn, Cd or main-group metals, DD-RSH-CAM's gap was always wider than the measured one, by 0.7 eV on average. So this gap may be too wide, and levels may lie nearer one edge or both than is given.", "The remaining notes are on the crystal's structure and ground state.", "The gap in r²SCAN is typically 20 to 30% too narrow, by our tests."], "caution": "Some of these results are doubtful; see the notes after them.", "structure": {"cell": {"a": 5.975, "b": 3.315, "c": 12.926}, "sites": [["Y", "4c", 0.1822, 0.25, 0.198], ["Y", "4c", 0.2594, 0.25, 0.9492], ["O", "4c", 0.0255, 0.25, 0.3916], ["O", "4c", 0.1287, 0.25, 0.7806], ["O", "4c", 0.3614, 0.25, 0.5631]], "relaxed_in": "r²SCAN", "starting_structure": "a calculated one from the Materials Cloud three-dimensional crystals database, as copied in the data set Massive Atomic Diversity"}, "values": {"host_band_gap_eV": 5.38, "stable_charges": [4, 2, 0], "further_charges_may_be_stable": true, "transition_levels": [{"charges": "+4/+2", "above_valence_band_eV": 2.0, "below_conduction_band_eV": 3.38}, {"charges": "+2/0", "above_valence_band_eV": 2.14, "below_conduction_band_eV": 3.24}]}, "ground_state": {"method": "r²SCAN", "program": "our DFT code", "energy_above_hull_meV_per_atom": 101, "magnetic_order": "none"}, "notes_on_the_results": {"notes": ["Charges from +4 to −2 were calculated, in a supercell of 120 atoms whose images lie 11.6 Å apart. There, at one mean-value k-point, away from Γ, VASP relaxed 26 defect structures with PBEsol, and then, with r²SCAN, the best at each charge that the defect held. A relaxation stops, often at its first step in the second functional, once it is predicted to gain under 4 meV more in the first or 8 meV in the second, and that gain is counted. One that runs out of steps may have up to 50 meV left. The size correction (after Kumagai and Oba) uses a static permittivity of 20 to 31 by axis. Of three sites it is on the one that is lowest at a charge of 0, by 0.15 and 0.21 eV in PBEsol. Its other charges were started only there, and on another site its levels may differ.", "VASP then ran DD-RSH-CAM on six of the defect's structures and on the perfect cell, with the atoms held. Those are the states that were stable in r²SCAN or might become so, and the hybrid hasn't tested any other charge. The valence-band top is the perfect cell's highest level, moved by r²SCAN's step from its k-point to the true top, and the gap of 5.4 eV is DD-RSH-CAM's by our DFT code. DD-RSH-CAM's share of exact exchange falls from 100% at short range to 23% at long range, which is the inverse of the crystal's electronic permittivity, and is half way between at 0.3 Å.", "As the Fermi level rises through the gap, the defect's charge goes from +4 to +2, then 0. (+4/+2) lies 2.00 eV above the valence-band top and 3.38 eV below the conduction-band bottom. It takes more than one electron at once (negative U), and there the charge +3 lies 1.03 eV higher. (+2/0) lies 2.14 eV above the valence-band top and 3.24 eV below the conduction-band bottom. It takes more than one electron at once (negative U), and there the charge +1 lies 0.60 eV higher. No negative state was found to be stable in the gap.", "Counting from the valence-band top, the study from r²SCAN's energies, in HSE06's gap of 4.3 eV, has (+4/+2) at 1.12 eV; (+2/0) at 1.33 eV. That puts (+4/+2) 3.16 eV and (+2/0) 2.94 eV below HSE06's conduction-band bottom.", "At a charge of 0, it has 5 Y at 2.52 to 2.69 Å and 4 O at 2.94 Å, where O had 5 Y at 2.23 to 2.67 Å and 4 O at 2.91 Å. At a charge of +2, it has 1 O at 1.71 Å and 3 Y at 2.55 to 2.87 Å, where O had 5 Y at 2.23 to 2.67 Å (of which 2 Y are now 2.56 to 2.78 Å away), and lies 0.4 Å off the site, and one O atom has moved 0.8 Å towards the defect's site. At a charge of +4, it has 2 O at 1.61 Å and 1 Y at 2.53 Å, where O had 5 Y at 2.23 to 2.67 Å (of which 4 Y are now 2.58 to 3.46 Å away), and lies 1.1 Å off the site.", "At a charge of +4, DD-RSH-CAM leaves a force of 1.7 eV/Å, net of any in the perfect cell, on an atom, so that state might gain up to some tenths of an eV by relaxing.", "The remaining notes are on the crystal's structure and ground state.", "The crystal lies 101 meV per atom above another structure of this formula, a measured one (COD 1513300) in space group Ia-3."]}, "run_times": {"this_property": ["Our DFT code, r²SCAN DFPT permittivity and Born charges with their ground state (20 atoms, 36 k-points, further k-points of its own for the field's response): 17 s on 16 vCPUs (AMD EPYC).", "Our DFT code, RPA@r²SCAN dielectric matrix at one q-point with its ground state (20 atoms, 4 k-points, 1,068 empty bands, 150 eV screening cutoff): 45 s on 16 vCPUs (AMD EPYC).", "Our DFT code, DD-RSH-CAM single point (20 atoms, 24 k-points): 58 s on 16 vCPUs (AMD EPYC).", "Our DFT code, DD-RSH-CAM's screened stand-in single point with band energies (20 atoms, 24 k-points, bands at 2 k-points): 55 s on 16 vCPUs (AMD EPYC).", "Our DFT code, r²SCAN single point (20 atoms, 36 k-points): 11 s on 4 vCPUs (AMD EPYC).", "Our DFT code, HSE06 single point with band energies (20 atoms, 24 k-points, bands at 2 k-points): 54 s on 16 vCPUs (AMD EPYC).", "Our DFT code, r²SCAN single point with band energies (20 atoms, 135 k-points, bands at 4 k-points): 18 s on 4 vCPUs (AMD EPYC).", "Our DFT code, r²SCAN DFPT Γ-point phonons, permittivity and Born charges with their ground state (20 atoms, 36 k-points, further k-points of its own for the field's response): 48 s on 16 vCPUs (AMD EPYC).", "pydefect, finite-size charge corrections, 37 runs: 2 to 10 s each on 4 vCPUs (AMD EPYC), summing to 1.8 min.", "Its runs, timed or not, include those on the perfect crystal, and the semilocal search for the defect's structures."]}}